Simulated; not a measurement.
{"formula": "MgHfZnGa", "space_group": "Pmmm", "property": "optical response and colour of a metal", "method": {"name": "r²SCAN", "program": "dft", "known_error": "In our tests on 21 metals, its reflectance near 633 nm missed the measured one by 4 percentage points in the median, but by 19 to 28 in copper, TiN and AuAl₂, and in an earlier test by 38 in VN."}, "notes": ["The spectrum is that of independent particles, without local fields or spin–orbit coupling. The free electrons' damping isn't calculated, but taken as 0.1 eV. The transitions between bands are smeared by 0.1 eV, and their lifetimes, which would smooth peaks and dips, are left out.", "A reflectance is a flat surface's at normal incidence, and the colour is that of its mirror reflection in daylight. They and ε are means over polarisations. The film is free-standing and has that mean ε, and the sunlight is AM1.5G. The sphere is far smaller than the wavelength, and a value for a range is a mean over photon energy.", "The lowest plasmon is taken as the first energy at which ε₁ rises through zero with an ε₂ under 2, or under 5 if that zero is sharp. The strongest peak of energy loss can lie far higher. Over 8 eV ε₁ often grazes zero, so the plasmon can be many eV wide, and another zero could have counted. Its energy hasn't been tested against measurement."], "values": {"unscreened_plasma_energy_of_free_electrons_eV": 5.01, "least_unscreened_plasma_energy_over_polarisations_eV": 4.43, "polarisation_of_plasmon_and_onset": "along a", "lowest_plasmon_eV": 14.93, "interband_onset_eV": null, "reflectance_percent": {"450 nm": 52, "550 nm": 51, "633 nm": 52, "650 nm": 52}, "permittivity_at_633_nm": {"ε1": 5.0, "ε2": 17}, "interband_ε2": {"0.5 eV": 26, "0.75 eV": 25, "1 eV": 21, "1.25 eV": 20, "1.5 eV": 18, "2 eV": 17, "3 eV": 18, "5 eV": 9.9}, "colour_CIELAB": {"L*": 77, "a*": 0, "b*": 0, "C*": 0}, "sunlight_absorbed_by_an_opaque_piece_percent": 44, "daylight_through_a_10_nm_film_percent": 23, "width_of_hyperbolic_range_eV": 0.0, "absorption_of_a_small_sphere_in_water_um2_per_um3": {"400 to 700 nm": 13, "700 to 1350 nm": 5.8}, "mean_interband_ε2_from_800_to_2500_nm": 22}, "structure": {"cell": {"a": 3.888, "b": 4.146, "c": 4.3}, "sites": [["Mg", "1a", 0, 0, 0], ["Hf", "1g", 0, 0.5, 0.5], ["Zn", "1f", 0.5, 0.5, 0], ["Ga", "1d", 0.5, 0, 0.5]], "relaxed_in": "r²SCAN", "starting_structure": "a calculated one from the Alexandria database"}, "ground_state": {"method": "r²SCAN", "program": "dft", "energy_above_hull_meV_per_atom": 57, "magnetic_order": "none"}, "notes_on_the_results": {"notes": ["The free electrons' plasma energy is 5.01 eV (5.6 along a, 5.0 along b and 4.4 along c). The plasmon is given for light polarised along a, where the crystal conducts best. That polarisation's ε₁ first rises through zero at 4.85 eV, but with an ε₂ of 7.6 that is too damped to count as a plasmon. The lowest zero that is sharp, or has little loss, is the plasmon at 14.93 eV.", "Up to 8 eV, the mean ε₂ of the transitions between bands has a local peak of 20 at 2.4 eV. For light polarised along a, the ε₂ of the transitions between bands is already over 1 at 0.3 eV, the lowest energy that is looked at, so no onset is given. A clear window, in which it stays under 1 just above the plasmon, is looked for only where the plasmon lies under 5 eV.", "At 633 nm, by axis, ε is −7.0 + 15i along a, 5.4 + 20i along b and 17 + 17i along c. Depending on the polarisation, it reflects 60% along a, 50% along b and 47% along c, a contrast of 13 points.", "The absorption of a small sphere of it in water has no strong, clear peak between 0.5 and 5 eV, but rises to 50 μm² per μm³ by 5 eV. The sphere's plasmon needs ε₁ near −3.5 and a small ε₂.", "From 1.04 eV to 3.05 eV, ε₁ is negative for one polarisation and positive for another, and that is the widest of several such stretches. But to count as hyperbolic it has to be larger in size than ε₂ in both, and no such range is 0.05 eV wide. Within that stretch it comes nearest at 1.60 eV, where ε is −12 + 22i along a, 8.4 + 19i along b and 13 + 13i along c."]}, "run_times": {"this_property": ["r²SCAN single point with independent-particle optics (4 atoms, 864 k-points, 432-point k-mesh for the optics, 59 bands, k·p interpolation between the k-points): 30 s on 4 vCPUs (AMD EPYC)."]}}